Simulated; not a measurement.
{"series": "Responses to fields and strains: AlN with 2 Li on cation sites and 4 X on cation sites, in a cell of 48 formula units, stress-free", "what_changes": "the element X", "about": "These values are gathered from the members' own records, and the series may have further members that aren't given here. A pair of members is compared in the methods that have both. The methods disagree on it if two put it in opposite orders, each by more than any stated margin, and it's otherwise too close to tell if one is within that margin. Signs are counted likewise. A percentage is null where the mean size is within the margin. Agreement between methods doesn't show that they're right.", "quantities": [{"quantity": "the wurtzite phase's static permittivity along c", "methods_and_checks": ["DFT, for one domain at 0 K, from structures that the learned potential PET-MAD proposed. Each functional has its own relaxations. Against measurements, the static permittivity of stress-free cells in r²SCAN+rVV10 had errors of −35 to +15% (9 values) in AlN and its alloys."], "members": [{"member": "Ti", "r²SCAN+rVV10": 10.51, "r²SCAN": 10.53, "PBEsol": 11.31, "LDA": 11.04, "HSE06": 10.46}, {"member": "Hf", "r²SCAN+rVV10": 10.44, "r²SCAN": 10.45, "PBEsol": 11.19, "LDA": 10.93, "HSE06": 10.48}, {"member": "Si", "r²SCAN+rVV10": 9.34, "r²SCAN": 9.36, "PBEsol": 10.01, "LDA": 9.75, "HSE06": 9.33}], "agreement": {"margin": 0.05, "all methods": {"on_each_member's_sign": {"agree": 3, "disagree": 0}, "on_each_pair's_order": {"agree": 2, "disagree": 0, "too_close_to_tell": 1}}, "r²SCAN against r²SCAN+rVV10": {"on_each_member's_sign": {"agree": 3, "disagree": 0}, "on_each_pair's_order": {"agree": 3, "disagree": 0}, "mean_difference": 0.0167, "mean_absolute_difference_as_percent_of_the_mean_size": 0.2, "mean_absolute_difference_in_changes_between_members_as_percent_of_their_mean_size": 0.9}, "PBEsol against r²SCAN+rVV10": {"on_each_member's_sign": {"agree": 3, "disagree": 0}, "on_each_pair's_order": {"agree": 3, "disagree": 0}, "mean_difference": 0.74, "mean_absolute_difference_as_percent_of_the_mean_size": 7.3, "mean_absolute_difference_in_changes_between_members_as_percent_of_their_mean_size": 11.1}, "LDA against r²SCAN+rVV10": {"on_each_member's_sign": {"agree": 3, "disagree": 0}, "on_each_pair's_order": {"agree": 3, "disagree": 0}, "mean_difference": 0.477, "mean_absolute_difference_as_percent_of_the_mean_size": 4.7, "mean_absolute_difference_in_changes_between_members_as_percent_of_their_mean_size": 10.3}, "HSE06 against r²SCAN+rVV10": {"on_each_member's_sign": {"agree": 3, "disagree": 0}, "on_each_pair's_order": {"agree": 2, "disagree": 0, "too_close_to_tell": 1}, "mean_difference": -0.00667, "mean_absolute_difference_as_percent_of_the_mean_size": 0.3, "mean_absolute_difference_in_changes_between_members_as_percent_of_their_mean_size": 7.7}}}, {"quantity": "the wurtzite phase's e33, in C/m²", "methods_and_checks": ["DFT, for one domain at 0 K, from structures that the learned potential PET-MAD proposed. Each functional has its own relaxations. Against measurements, the constants e of stress-free cells in r²SCAN+rVV10 had errors of −13 to +24% (14 values) in AlN and its alloys."], "members": [{"member": "Ti", "r²SCAN+rVV10": 1.64, "r²SCAN": 1.58, "PBEsol": 1.74, "LDA": 1.82, "HSE06": 1.65}, {"member": "Hf", "r²SCAN+rVV10": 1.82, "r²SCAN": 1.76, "PBEsol": 1.91, "LDA": 1.99, "HSE06": 1.86}, {"member": "Si", "r²SCAN+rVV10": 1.49, "r²SCAN": 1.44, "PBEsol": 1.57, "LDA": 1.63, "HSE06": 1.51}], "agreement": {"margin": 0.015, "all methods": {"on_each_member's_sign": {"agree": 3, "disagree": 0}, "on_each_pair's_order": {"agree": 3, "disagree": 0}}, "r²SCAN against r²SCAN+rVV10": {"on_each_member's_sign": {"agree": 3, "disagree": 0}, "on_each_pair's_order": {"agree": 3, "disagree": 0}, "mean_difference": -0.0567, "mean_absolute_difference_as_percent_of_the_mean_size": 3.4, "mean_absolute_difference_in_changes_between_members_as_percent_of_their_mean_size": 3.0}, "PBEsol against r²SCAN+rVV10": {"on_each_member's_sign": {"agree": 3, "disagree": 0}, "on_each_pair's_order": {"agree": 3, "disagree": 0}, "mean_difference": 0.09, "mean_absolute_difference_as_percent_of_the_mean_size": 5.5, "mean_absolute_difference_in_changes_between_members_as_percent_of_their_mean_size": 6.1}, "LDA against r²SCAN+rVV10": {"on_each_member's_sign": {"agree": 3, "disagree": 0}, "on_each_pair's_order": {"agree": 3, "disagree": 0}, "mean_difference": 0.163, "mean_absolute_difference_as_percent_of_the_mean_size": 9.9, "mean_absolute_difference_in_changes_between_members_as_percent_of_their_mean_size": 12.1}, "HSE06 against r²SCAN+rVV10": {"on_each_member's_sign": {"agree": 3, "disagree": 0}, "on_each_pair's_order": {"agree": 3, "disagree": 0}, "mean_difference": 0.0233, "mean_absolute_difference_as_percent_of_the_mean_size": 1.4, "mean_absolute_difference_in_changes_between_members_as_percent_of_their_mean_size": 9.1}}}, {"quantity": "the wurtzite phase's d33 with its plane clamped, in pm/V", "methods_and_checks": ["DFT, for one domain at 0 K, from structures that the learned potential PET-MAD proposed. Each functional has its own relaxations. Against measurements, the constants d of stress-free cells in r²SCAN+rVV10 had errors of −22 to +28% (9 values) in AlN and its alloys."], "members": [{"member": "Ti", "r²SCAN+rVV10": 5.05, "r²SCAN": 4.87, "PBEsol": 5.86, "LDA": 5.9, "HSE06": 5.09}, {"member": "Hf", "r²SCAN+rVV10": 5.85, "r²SCAN": 5.64, "PBEsol": 6.72, "LDA": 6.72, "HSE06": 6.06}, {"member": "Si", "r²SCAN+rVV10": 3.96, "r²SCAN": 3.85, "PBEsol": 4.56, "LDA": 4.52, "HSE06": 4.07}], "agreement": {"margin": 0.05, "all methods": {"on_each_member's_sign": {"agree": 3, "disagree": 0}, "on_each_pair's_order": {"agree": 3, "disagree": 0}}, "r²SCAN against r²SCAN+rVV10": {"on_each_member's_sign": {"agree": 3, "disagree": 0}, "on_each_pair's_order": {"agree": 3, "disagree": 0}, "mean_difference": -0.167, "mean_absolute_difference_as_percent_of_the_mean_size": 3.4, "mean_absolute_difference_in_changes_between_members_as_percent_of_their_mean_size": 5.3}, "PBEsol against r²SCAN+rVV10": {"on_each_member's_sign": {"agree": 3, "disagree": 0}, "on_each_pair's_order": {"agree": 3, "disagree": 0}, "mean_difference": 0.76, "mean_absolute_difference_as_percent_of_the_mean_size": 15.3, "mean_absolute_difference_in_changes_between_members_as_percent_of_their_mean_size": 14.3}, "LDA against r²SCAN+rVV10": {"on_each_member's_sign": {"agree": 3, "disagree": 0}, "on_each_pair's_order": {"agree": 3, "disagree": 0}, "mean_difference": 0.76, "mean_absolute_difference_as_percent_of_the_mean_size": 15.3, "mean_absolute_difference_in_changes_between_members_as_percent_of_their_mean_size": 16.4}, "HSE06 against r²SCAN+rVV10": {"on_each_member's_sign": {"agree": 3, "disagree": 0}, "on_each_pair's_order": {"agree": 3, "disagree": 0}, "mean_difference": 0.12, "mean_absolute_difference_as_percent_of_the_mean_size": 2.4, "mean_absolute_difference_in_changes_between_members_as_percent_of_their_mean_size": 9.0}}}, {"quantity": "the wurtzite phase's thickness coupling kt², in %", "methods_and_checks": ["DFT, for one domain at 0 K, from structures that the learned potential PET-MAD proposed. Each functional has its own relaxations. Against measurements, the coupling of stress-free cells in r²SCAN+rVV10 had errors of −4 to +94% (7 values) in AlN and its alloys."], "members": [{"member": "Ti", "r²SCAN+rVV10": 8.2, "r²SCAN": 7.6, "PBEsol": 9.3, "LDA": 9.9, "HSE06": 8.3}, {"member": "Hf", "r²SCAN+rVV10": 10.3, "r²SCAN": 9.7, "PBEsol": 11.5, "LDA": 12.1, "HSE06": 10.8}, {"member": "Si", "r²SCAN+rVV10": 6.7, "r²SCAN": 6.3, "PBEsol": 7.5, "LDA": 7.9, "HSE06": 6.9}], "agreement": {"margin": 0.15, "all methods": {"on_each_member's_sign": {"agree": 3, "disagree": 0}, "on_each_pair's_order": {"agree": 3, "disagree": 0}}, "r²SCAN against r²SCAN+rVV10": {"on_each_member's_sign": {"agree": 3, "disagree": 0}, "on_each_pair's_order": {"agree": 3, "disagree": 0}, "mean_difference": -0.533, "mean_absolute_difference_as_percent_of_the_mean_size": 6.3, "mean_absolute_difference_in_changes_between_members_as_percent_of_their_mean_size": 5.6}, "PBEsol against r²SCAN+rVV10": {"on_each_member's_sign": {"agree": 3, "disagree": 0}, "on_each_pair's_order": {"agree": 3, "disagree": 0}, "mean_difference": 1.03, "mean_absolute_difference_as_percent_of_the_mean_size": 12.3, "mean_absolute_difference_in_changes_between_members_as_percent_of_their_mean_size": 11.1}, "LDA against r²SCAN+rVV10": {"on_each_member's_sign": {"agree": 3, "disagree": 0}, "on_each_pair's_order": {"agree": 3, "disagree": 0}, "mean_difference": 1.57, "mean_absolute_difference_as_percent_of_the_mean_size": 18.7, "mean_absolute_difference_in_changes_between_members_as_percent_of_their_mean_size": 16.7}, "HSE06 against r²SCAN+rVV10": {"on_each_member's_sign": {"agree": 3, "disagree": 0}, "on_each_pair's_order": {"agree": 3, "disagree": 0}, "mean_difference": 0.267, "mean_absolute_difference_as_percent_of_the_mean_size": 3.2, "mean_absolute_difference_in_changes_between_members_as_percent_of_their_mean_size": 11.1}}}, {"quantity": "the wurtzite phase's C33, in GPa", "methods_and_checks": ["DFT, for one domain at 0 K, from structures that the learned potential PET-MAD proposed. Each functional has its own relaxations. Against measurements, the stiffness of stress-free cells in r²SCAN+rVV10 had errors of −16 to +14% (19 values) in AlN and its alloys."], "members": [{"member": "Ti", "r²SCAN+rVV10": 325.0, "r²SCAN": 326.0, "PBEsol": 297.0, "LDA": 309.0, "HSE06": 323.0}, {"member": "Hf", "r²SCAN+rVV10": 312.0, "r²SCAN": 312.0, "PBEsol": 284.0, "LDA": 296.0, "HSE06": 307.0}, {"member": "Si", "r²SCAN+rVV10": 375.0, "r²SCAN": 374.0, "PBEsol": 345.0, "LDA": 361.0, "HSE06": 371.0}], "agreement": {"margin": 1.5, "all methods": {"on_each_member's_sign": {"agree": 3, "disagree": 0}, "on_each_pair's_order": {"agree": 3, "disagree": 0}}, "r²SCAN against r²SCAN+rVV10": {"on_each_member's_sign": {"agree": 3, "disagree": 0}, "on_each_pair's_order": {"agree": 3, "disagree": 0}, "mean_difference": 0.0, "mean_absolute_difference_as_percent_of_the_mean_size": 0.2, "mean_absolute_difference_in_changes_between_members_as_percent_of_their_mean_size": 3.2}, "PBEsol against r²SCAN+rVV10": {"on_each_member's_sign": {"agree": 3, "disagree": 0}, "on_each_pair's_order": {"agree": 3, "disagree": 0}, "mean_difference": -28.7, "mean_absolute_difference_as_percent_of_the_mean_size": 8.5, "mean_absolute_difference_in_changes_between_members_as_percent_of_their_mean_size": 3.2}, "LDA against r²SCAN+rVV10": {"on_each_member's_sign": {"agree": 3, "disagree": 0}, "on_each_pair's_order": {"agree": 3, "disagree": 0}, "mean_difference": -15.3, "mean_absolute_difference_as_percent_of_the_mean_size": 4.5, "mean_absolute_difference_in_changes_between_members_as_percent_of_their_mean_size": 3.2}, "HSE06 against r²SCAN+rVV10": {"on_each_member's_sign": {"agree": 3, "disagree": 0}, "on_each_pair's_order": {"agree": 3, "disagree": 0}, "mean_difference": -3.67, "mean_absolute_difference_as_percent_of_the_mean_size": 1.1, "mean_absolute_difference_in_changes_between_members_as_percent_of_their_mean_size": 4.8}}}]}